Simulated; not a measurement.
{"formula": "LiN3", "space_group": "C2/m", "property": "the thermal expansion, the Grüneisen parameter, and the volume and bulk modulus when warm", "method": {"name": "quasi-harmonic phonons, starting from the crystal as relaxed in r²SCAN", "program": "The DFT code; the learned potential PET-OMAD; the learned potential PET-MAD; the learned potential PET-OMat", "settings": {"functional": "PBEsol", "axes": false}, "run_in": "PBEsol", "by_quantity": ["bulk modulus: PBEsol, Reuss's bound at 300 K, on the crystal relaxed again in that", "Grüneisen parameter: PBEsol, quasi-harmonic to first order, at 300 K, on the crystal relaxed again in that", "heat capacity: PBEsol, quasi-harmonic to first order, at constant pressure, with the electrons' part, if any, at 300 K, on the crystal relaxed again in that", "linear thermal expansion: PBEsol, quasi-harmonic to first order, at 300 K, on the crystal relaxed again in that; a mean over directions"], "in_general": "Phonons at a few wavevectors are calculated with the crystal pulled and pushed, after relaxing it in the chosen functional. Grüneisen's relation gives the expansion, at the volume of 0 K. Further anharmonicity and magnetic disorder are left out. For 50 simple crystals at 300 K, PBEsol and r²SCAN were typically 5–10% off measurement, and one time in ten a quarter off (Adachi, 2009; Corruccini and Gniewek, 1961; others). The DFT code gives the forces and stresses. Our own scripts take the compliance and the phonons by finite differences, and sum over the modes. Learned potentials, on structures that they relaxed, usually guide the choice of wavevectors and swelling.", "caveats": ["Learned potentials only chose its wavevectors and screened its stability.", "Here the full approximation takes each frequency as a straight line in the strain. In our test on seven cubic crystals, a fifth to a third of its rise over the first-order value came from that simplification.", "This first-order formula was chosen here over the full quasi-harmonic one because it matched measured expansions better, and this crystal may have been among those compared."]}, "caution": "Some of these results are doubtful; see the notes after them.", "structure": {"cell": {"a": 5.541, "b": 3.296, "c": 4.849, "beta": 105.03}, "sites": [["Li", "2a", 0, 0, 0], ["N", "2d", 0, 0.5, 0.5], ["N", "4i", 0.3849, 0, 0.2605]], "relaxed_in": "r²SCAN", "starting_structure": "a calculated one from the Materials Project"}, "values": {"mean_linear_thermal_expansion_at_300_K_by_PBEsol_in_10⁻⁶/K": 54.7, "mean_linear_thermal_expansion_from_300_to_1000_K_by_PBEsol_in_10⁻⁶/K": null, "mean_Grüneisen_parameter_at_300_K_by_PBEsol": 1.76, "thermal_pressure_coefficient_at_300_K_by_PBEsol_in_MPa/K": 4.64, "Reuss_bulk_modulus_at_300_K_by_PBEsol_in_GPa": "24.2 (and 31.5 at 0 K without vibrations)", "heat_capacity_at_constant_pressure_at_300_K_by_PBEsol_in_J/(K·mol_of_atoms)": 18.9, "volume_at_300_K_with_vibrations_by_PBEsol_in_Å³_per_atom": "11.27 (and 10.62 without them)", "mean_linear_thermal_expansion_at_300_K_in_the_full_quasi-harmonic_approximation_by_PBEsol_in_10⁻⁶/K": null, "share_of_the_positive_part_of_the_expansion_at_300_K_that_modes_with_a_negative_Grüneisen_parameter_cancel_by_PBEsol_in_%": 0}, "notes_on_the_results": {"notes": ["Thermal expansion, quasi-harmonic to first order, in the DFT code with PBEsol, after relaxing the crystal again in that method, to 10.62 Å³ per atom. The phonons are frozen waves at 7 special wavevectors, in supercells of up to 16 atoms, with the crystal pulled and pushed by up to 0.8%. As a check, a set that samples the zone more coarsely (3 special wavevectors, in supercells of up to 16 atoms) gives a mean coefficient of 55.0 × 10⁻⁶/K and a mean Grüneisen parameter of 1.77. Both sets were chosen by the learned potential PET-OMAD, which gives 83.9 × 10⁻⁶/K for the mean coefficient, on a structure that the potential relaxed and DFT didn't.", "At 300 K the mean linear coefficient is 54.7 × 10⁻⁶/K. The mean coefficient is 33.8 at 100 K, 50.2 at 200 K and 56.4 at 400 K. By 500 K its mean length has changed by over 1.7%, beyond which this first-order theory isn't trusted. At face value, and if the crystal stays solid, it gives 57.3 at 500 K, 58.3 at 700 K, 58.9 at 1000 K, 59.2 at 1300 K and an average of 57.7 from 300 to 1000 K, which isn't counted as a result. The modes and the stiffness are kept as at 0 K, so a real crystal's coefficient usually rises further when hot.", "At 300 K the coefficient is the mean Grüneisen parameter, 1.76, times the heat capacity, 2.64 J/(K cm³), over three times the bulk modulus, 28.3 GPa by Reuss's bound, all at the volume that zero-point motion gives at 0 K. The first two multiply to the thermal pressure coefficient, by which the pressure rises at fixed volume: 4.64 MPa/K. The full quasi-harmonic approximation, which lets the crystal soften as it swells, gives 89.2 × 10⁻⁶/K, which differs by over 15%, and so isn't counted as a result. In our test on alkali halides it was, in PBEsol, 30 to 60% above measurement, and in r²SCAN 10 to 25%, while the first-order value was within 10% in both. Here the full approximation takes each frequency as a straight line in the strain. In our test on seven cubic crystals, a fifth to a third of its rise over the first-order value came from that simplification.", "The lowest third of the modes, at 143 cm⁻¹ on average and with 87% of their kinetic energy on N, have a Grüneisen parameter of 2.33, and add 33.3 × 10⁻⁶/K to the mean coefficient. For the middle third (261 cm⁻¹, 62% on Li) those are 1.65 and 21.6, and for the highest (1204 cm⁻¹, 100% on N) −0.06 and −0.2. In the coarser set of wavevectors the parameters differ from these by up to 0.15, and the frequencies by up to 1%. Modes with a negative Grüneisen parameter cancel under 1% of what the rest adds. In the coarser set that share is 0%.", "Zero-point motion changes the static crystal's volume by +2.67%, and warming to 300 K by a further +3.36%, which makes 11.27 Å³ per atom. That takes the bulk modulus from the static crystal's 31.5 GPa to 24.2. The heat capacity at 300 K is 17.4 J/(K·mol of atoms) at constant volume, and 18.9 at constant pressure.", "The calculated modes' frequencies follow, in cm⁻¹ at the volume of 0 K, with each one's Grüneisen parameter under an even pressure in brackets. At q = (1/4, 1/4, 1/4), which stands for 12.5% of the zone: 100 (2.33), 132 (1.33), 138 (1.39), 167 (3.10), 198 (1.52), 208 (3.38), 247 (1.73), 378 (0.90), 638 (−0.12), 649 (−0.05), 1373 (0.15), 2196 (0.15). At q = (1/4, 1/4, −1/4), which stands for 12.5% of the zone: 81 (1.77), 105 (1.23), 139 (2.87), 148 (2.25), 194 (1.96), 199 (2.84), 279 (1.92), 345 (1.05), 638 (−0.11), 649 (−0.05), 1374 (0.15), 2169 (0.16). At q = (1/2, 0, 1/4), which stands for 12.5% of the zone: 84 (1.10), 131 (2.05), 145 (1.63), 184 (1.19), 192 (4.03), 218 (1.62), 254 (2.16), 351 (1.02), 638 (−0.08), 649 (−0.09), 1372 (0.14), 2204 (0.17). At q = (1/2, 0, −1/4), which stands for 12.5% of the zone: 85 (3.23), 90 (2.15), 128 (2.20), 149 (1.95), 190 (3.70), 202 (1.70), 289 (1.53), 374 (0.86), 637 (−0.08), 653 (−0.05), 1376 (0.15), 2158 (0.18). At q = (3/4, 1/4, 1/4), which stands for 12.5% of the zone: 137 (2.45), 154 (2.32), 176 (2.48), 199 (1.47), 227 (1.99), 243 (1.57), 272 (1.49), 299 (1.53), 643 (−0.06), 652 (−0.07), 1370 (0.14), 2133 (0.16). At q = (3/4, 1/4, −1/4), which stands for 12.5% of the zone: 117 (2.48), 142 (2.27), 158 (2.64), 208 (3.47), 213 (1.56), 224 (1.91), 284 (0.92), 357 (0.99), 643 (−0.06), 652 (−0.06), 1373 (0.14), 2115 (0.17). At q = (0, 1/2, 1/4), which stands for 25.0% of the zone: 122 (2.24), 151 (2.52), 181 (3.54), 198 (1.95), 207 (1.46), 245 (1.49), 272 (1.40), 322 (1.22), 645 (−0.11), 650 (−0.01), 1372 (0.14), 2123 (0.15). Here q is in the reciprocal axes of the conventional cell.", "In DFT the crystal is stable at the wavevectors that were calculated, near the volume that zero-point motion gives it. It is stable throughout the zone in the learned potential PET-OMAD, on a structure that the potential relaxed and DFT didn't. But in the learned potentials PET-MAD and PET-OMat, which relax the structure in place of DFT, the crystal has imaginary modes of 54i and 52i cm⁻¹ at rest or under a slight strain. None of the distortions that DFT tried, frozen in with nothing relaxed, lowers its energy noticeably. If it has a very soft mode after all, DFT's wavevectors miss what that adds. Left out are defects, melting and other changes of phase, and any anharmonicity beyond the modes' shift with strain."], "on_the_method": {"caveats": ["In DFT the crystal is stable at the wavevectors that were calculated, near the volume that zero-point motion gives it. It is stable throughout the zone in the learned potential PET-OMAD, on a structure that the potential relaxed and DFT didn't. But in the learned potentials PET-MAD and PET-OMat, which relax the structure in place of DFT, the crystal has imaginary modes of 54i and 52i cm⁻¹ at rest or under a slight strain.", "The full quasi-harmonic approximation, which lets the crystal soften as it swells and here, as a simplification, takes each frequency as a straight line in the strain, gives 89.2 × 10⁻⁶/K, which differs by over 15%, and so isn't counted as a result. In our test on alkali halides it was, in PBEsol, 30 to 60% above measurement, and in r²SCAN 10 to 25%, while the first-order value was within 10% in both."]}}, "run_times": {"this_calculation": ["PBEsol single point, 105 runs: from 3 s (4 atoms, 196 k-points) to 15 s (16 atoms, 242 k-points) on 4 vCPUs (AMD EPYC), summing to 10 min.", "PBEsol relaxation (4 atoms, 196 k-points, 10 steps): 5 s on 4 vCPUs (AMD EPYC).", "The learned potential PET-OMAD, relaxation, and quasi-harmonic phonons in supercells (4-atom unit cell): 29 s on 4 vCPUs (AMD EPYC).", "The learned potential PET-MAD, relaxation, and quasi-harmonic phonons in supercells (4-atom unit cell): 62 s on 4 vCPUs (AMD EPYC).", "The learned potential PET-OMat, relaxation, and quasi-harmonic phonons in supercells (4-atom unit cell): 45 s on 4 vCPUs (AMD EPYC).", "The learned potential PET-MAD, search for soft phonons and shears in small supercells, with nothing relaxed (4-atom unit cell, 33 irreducible q-points): 46 s on 4 vCPUs (AMD EPYC).", "The learned potential PET-OMat, search for soft phonons and shears in small supercells, with nothing relaxed (4-atom unit cell, 33 irreducible q-points): 40 s on 4 vCPUs (AMD EPYC).", "Together these used 56 vCPU-minutes."]}}